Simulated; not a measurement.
{"formula": "Pr2MoTe4O14", "space_group": "P-1", "property": "effective masses", "method": {"name": "r²SCAN without spin–orbit coupling or phonons, as the bare bands' conductivity masses, averaged over each edge's carriers at 300 K", "program": "Our DFT code and BoltzTraP2 26.3.1", "known_error": "We have no test with 4f electrons in the core, and in our tests against HSE06 with spin–orbit coupling, r²SCAN's mean masses were 8% off for the electrons of 12 semiconductors and 13% off for the holes of nine, which were mostly too light."}, "notes": ["A carrier's mass is the harmonic mean over directions.", "The distance to the next band is the least at one k-point, among the states within 0.1 eV of the edge.", "Real 4f levels, which are left out, can lie within the gap, and then take the place of a band edge.", "Coordinates of k are in the reciprocal axes of the conventional cell.", "The remaining notes are on the crystal's structure and ground state.", "Pr is calculated as trivalent, with its 4f electrons held in the core, so their moment and levels are left out. Its PAW file is pslibrary's, regenerated with an added f projector that was set by agreement with VASP.", "Pr's filled 4f level can really lie above the anions' bands, and narrow the gap greatly.", "The gap in r²SCAN is usually too narrow, unless a real 4f level lies inside it.", "The ground state's values with spin–orbit coupling are our DFT code's without it, plus the changes that VASP finds in r²SCAN, since our DFT code can't add it with our PAW files that hold 4f electrons in the core."], "structure": {"cell": {"a": 7.02, "b": 10.038, "c": 10.219, "alpha": 89.82, "beta": 72.62, "gamma": 86.7}, "sites": [["Pr", "2i", 0.1481, 0.1941, 0.4141], ["Pr", "2i", 0.2835, 0.9613, 0.7125], ["Mo", "2i", 0.0244, 0.4641, 0.7324], ["Te", "2i", 0.1406, 0.2277, 0.04], ["Te", "2i", 0.2391, 0.8923, 0.2189], ["Te", "2i", 0.4222, 0.6673, 0.8733], ["Te", "2i", 0.4392, 0.7073, 0.4549], ["O", "2i", -0.0017, 0.9141, 0.3634], ["O", "2i", 0.0832, 0.1077, 0.1888], ["O", "2i", 0.1061, 0.3839, 0.5691], ["O", "2i", 0.1046, 0.6441, 0.1428], ["O", "2i", 0.1323, 0.3887, 0.2671], ["O", "2i", 0.1957, 0.107, 0.8977], ["O", "2i", 0.2035, 0.789, 0.5681], ["O", "2i", 0.2089, 0.7957, 0.9048], ["O", "2i", 0.2393, 0.5093, 0.7732], ["O", "2i", 0.3648, 0.7347, 0.2898], ["O", "2i", 0.3745, 0.0066, 0.2987], ["O", "2i", 0.4062, 0.1469, 0.5468], ["O", "2i", 0.4284, 0.217, 0.0442], ["O", "2i", 0.483, 0.2722, 0.3076]], "relaxed_in": "r²SCAN", "starting_structure": "a measured one from the Crystallography Open Database"}, "values": {"electron_mass_mₑ": 2.0, "electron_masses_by_direction_mₑ": {"at 7° from the normal to the bc plane": 1.2, "at 18° from [01−1]": 2.0, "at 18° from [011]": 6.2}, "electron_density_of_states_mass_mₑ": 2.0, "effective_density_of_conduction_states_at_300_K_per_cm3": 7.2e+19, "conduction_bottom_at": "Γ", "distance_to_the_next_conduction_band_eV": 0.19, "hole_mass_mₑ": 2.8, "hole_masses_by_direction_mₑ": {"along a": 1.1, "at 16° from the normal to the ac plane": 11, "at 17° from the normal to the ab plane": 20}, "hole_density_of_states_mass_mₑ": 3.8, "effective_density_of_valence_states_at_300_K_per_cm3": 1.8e+20, "valence_top_at": "zone-boundary point k = (0.5, 0.5, 0)", "distance_to_the_next_valence_band_eV": 0.03}, "ground_state": {"method": "r²SCAN", "program": "our DFT code", "energy_above_hull_meV_per_atom": 0, "magnetic_order_without_4f_moments": "none"}, "run_times": {"this_property": ["Our DFT code, r²SCAN single point with band energies, 5 runs (42 atoms, 18 k-points): from 29 s (bands at 43 k-points) to 2.5 min (bands at 320 k-points) on 16 vCPUs (AMD EPYC), summing to 8.4 min.", "BoltzTraP2, band interpolation and Boltzmann transport (42 atoms, 9 bands, 565 irreducible k-points): 9 s on 4 vCPUs (Intel Xeon).", "Together these used 2.2 vCPU-hours."]}}